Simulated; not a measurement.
{"material": "amorphous SiO₂/largely crystalline HfO₂ with an oxide layer of 75% Rb and 25% U", "family": "dipole layers between amorphous silica and largely crystalline hafnia", "design": {"dopant": "Rb", "codopant": "U", "share": 25}, "added_cations_1e14_per_cm2": {"Rb": 5.44, "U": 1.81}, "method": "Learned potentials made this structure. NEP89 quenched the two films, and PET-MAD relaxed them, and then, with every mass set to 25 u, melted the middle of the stack at 5000 K, held it at 3200 K for 4.5 ps, cooled it to 1400 K in 9 ps and then to 100 K, and relaxed it. r²SCAN at 500 eV (PAW, Γ point, dipole correction) then relaxed it for up to 12 steps, towards 0.12 eV/Å. Atoms tagged 0 stayed where the potentials put them, and those tagged 2 moved as one body. The undoped stacks' and crystalline oxides' values were calculated beforehand in the DFT code, with the same PAW files. A threshold shift is the vacuum step of a blank, which is the same stack with a layer of HfO₂, less this stack's.", "check_against_measurements": "This method missed its check: for six elements, differences between mean shifts were 0.32 V off, where 0.25 was allowed and predicting no change gives 0.44. That supports a large change's direction, and not its size. The other quantities are unchecked. No measured shift was compared for Rb. No measured shift was compared for U.", "limits": "There is no silicon channel, gate metal or fixed charge, and the layer was put at the interface by hand. The potentials have no explicit long-range electrostatics. PET-MAD's energies favour large dipoles more than r²SCAN's do, so it probably exaggerates differences between layers. The slab's free faces can set its gap. The melt's height is fixed by an assumed volume for each oxide, which the added thickness mostly repeats.", "note": "This is one small glass. Its step scatters from glass to glass by 0.6 to 1.2 V, depending on the layer, so only the mean of many is a prediction. A state's shares are as the DFT code divides it among the atoms, and another division would give other shares.", "zero_of_the_shifts": "The blank only adds HfO₂ to HfO₂, which should shift nothing, yet its vacuum step lies 0.26 ± 0.05 V from that of the stack with no layer, for an unknown cause. So the zero of these shifts is unsure by about that much, and those from the blank were mostly more negative than the measured ones.", "threshold_shift_of_all_cells_V": {"mean": -1.321, "standard_error": 0.109, "cells": 113, "mean_from_the_stack_with_no_layer": -1.048}, "r2SCAN": {"vacuum_step_hafnia_less_silica_eV": 0.309, "slab_gap_eV": 0.963, "highest_filled_state_shares": {"Si": 0.0, "O": 0.94, "Hf": 0.06, "U": 0.0, "Rb": 0.0}, "lowest_empty_state_shares": {"Si": 0.0, "O": 0.1, "Hf": 0.0, "U": 0.9, "Rb": 0.0}, "threshold_shift_V": -1.782, "largest_force_left_eV_per_angstrom": 0.275, "dopants": {"Rb": {"effective_coordination_number": 5.26, "oxygen_bond_angstrom": 2.947, "share_of_its_oxygens_on_Si": 0.68, "share_of_its_oxygens_on_Hf": 0.36}, "U": {"effective_coordination_number": 4.48, "oxygen_bond_angstrom": 2.012, "share_of_its_oxygens_on_Si": 0.11, "share_of_its_oxygens_on_Hf": 0.67}}, "Si_O_Si_bridges": 44, "oxygens_on_one_Si": 8, "O_O_bonds": 0}, "structure_from_the_learned_potentials": {"cell_angstrom": [10.5, 10.5, 30.0], "elements": "Si Si O O O O O Si O O Si O O O Si O O O Si O O Si Si O O O O Si O O O O Si O Si O Si O Si O O O O O Si O Si Si Si O O Si Si O O O O O O Si O O O O O Si O Si Si O Si O O O O Hf O Hf Hf Hf O O O O O O Hf Hf Hf O O O Hf Hf Hf O O O O O Hf O O O O Hf Hf O O Hf O Hf O O O Hf Hf O O O Hf Hf O O Hf O Hf Hf O Hf O Hf O O O O O O O O O O O O O U O O O Rb Rb Rb O O O O Rb O Rb Rb U", "tags": "00011101010000001100100100011011000111101101111110000000010110110001011022212212211211211212211211212222111122221212121212111122212211111111222211111111111111111", "positions_angstrom": [[7.484, 8.54, 6.364], [7.099, 0.85, 6.352], [1.597, 6.34, 6.021], [5.548, 0.923, 12.19], [4.166, 4.064, 9.8], [8.176, 8.932, 11.525], [4.735, 9.194, 9.03], [1.607, 7.748, 11.251], [6.748, 2.186, 5.486], [0.088, 8.221, 10.943], [2.865, 2.581, 6.489], [6.34, 3.605, 7.596], [8.898, 7.745, 6.41], [1.711, 3.65, 6.052], [1.023, 4.974, 6.663], [5.766, 0.5, 7.252], [4.027, 4.41, 18.524], [8.032, 1.262, 12.008], [5.43, 6.338, 6.127], [4.28, 2.982, 5.848], [6.436, 2.544, 10.292], [6.027, 9.98, 8.502], [9.657, 0.68, 8.182], [9.988, 2.813, 11.601], [5.428, 6.012, 7.742], [2.886, 7.628, 7.978], [1.308, 4.886, 8.265], [4.108, 2.075, 15.389], [9.957, 4.701, 9.926], [9.919, 5.189, 6.471], [6.647, 0.1, 9.864], [3.492, 3.476, 15.95], [6.574, 5.019, 8.379], [10.076, 2.051, 8.977], [5.82, 3.424, 6.055], [1.591, 3.212, 10.207], [6.753, 1.152, 11.068], [5.098, 3.628, 12.167], [3.854, 4.765, 16.956], [6.456, 7.503, 5.698], [3.547, 1.863, 10.918], [7.497, 4.182, 14.716], [7.07, 8.876, 7.912], [2.7, 5.845, 16.912], [5.552, 3.855, 10.608], [6.485, 5.046, 10.021], [9.643, 1.427, 12.398], [4.426, 2.108, 12.287], [9.506, 9.443, 10.846], [3.097, 2.569, 8.088], [2.08, 8.963, 5.892], [1.762, 10.338, 6.722], [2.645, 7.499, 6.374], [8.332, 1.097, 7.372], [2.472, 10.2, 8.166], [7.482, 9.965, 5.552], [10.321, 6.966, 8.422], [2.662, 8.7, 10.407], [4.007, 6.961, 5.684], [0.539, 5.803, 9.34], [5.679, 1.945, 15.879], [2.395, 1.121, 5.968], [9.431, 10.02, 9.286], [3.75, 2.069, 13.748], [0.201, 0.15, 7.052], [9.241, 6.435, 7.301], [7.943, 5.784, 7.992], [10.481, 3.145, 10.111], [3.154, 8.936, 8.9], [1.558, 6.278, 10.485], [3.053, 2.886, 9.676], [5.884, 4.93, 5.4], [5.537, 4.127, 22.584], [5.539, 7.627, 22.577], [8.064, 0.633, 22.778], [10.443, 7.659, 20.502], [8.061, 7.632, 22.775], [4.28, 0.627, 24.161], [5.148, 0.666, 20.472], [9.53, 4.129, 24.173], [2.81, 7.624, 22.768], [6.287, 7.3, 18.688], [4.092, 9.38, 20.84], [0.29, 0.64, 22.58], [1.262, 4.391, 18.881], [1.424, 5.921, 20.958], [4.282, 4.125, 24.167], [8.011, 2.364, 19.303], [2.572, 9.309, 19.369], [5.57, 2.379, 24.541], [1.317, 0.288, 18.87], [0.286, 4.127, 22.59], [9.53, 7.63, 24.162], [8.008, 5.853, 19.28], [0.149, 4.084, 20.462], [3.131, 2.373, 24.596], [1.262, 7.67, 18.982], [1.351, 2.383, 20.977], [0.322, 9.382, 24.524], [6.477, 0.813, 18.853], [1.698, 9.378, 23.057], [0.288, 7.626, 22.579], [2.814, 0.63, 22.771], [3.131, 9.375, 24.582], [9.423, 5.887, 20.708], [0.167, 0.699, 20.445], [5.165, 4.043, 20.359], [6.559, 3.947, 18.645], [8.38, 5.885, 24.595], [9.534, 0.631, 24.165], [5.541, 0.637, 22.582], [1.694, 2.377, 23.07], [4.808, 8.829, 16.421], [5.57, 9.378, 24.529], [6.786, 7.608, 14.837], [6.946, 5.88, 23.066], [5.278, 0.129, 17.175], [8.062, 4.13, 22.787], [9.051, 4.127, 18.959], [3.132, 5.88, 24.593], [5.126, 7.572, 20.472], [6.949, 9.382, 23.065], [4.082, 5.782, 20.645], [8.868, 7.691, 18.986], [7.993, 9.524, 19.233], [6.699, 2.437, 20.897], [4.279, 7.624, 24.156], [1.694, 5.874, 23.069], [8.383, 9.38, 24.593], [2.503, 5.938, 19.164], [0.321, 5.882, 24.541], [6.946, 2.381, 23.072], [4.073, 0.117, 18.677], [9.412, 2.371, 20.71], [6.652, 9.322, 20.744], [1.417, 9.356, 21.008], [6.658, 5.84, 20.818], [8.19, 2.429, 17.036], [9.431, 9.45, 20.706], [3.522, 0.748, 16.026], [8.382, 2.38, 24.6], [5.57, 5.878, 24.533], [0.322, 2.377, 24.544], [2.811, 4.126, 22.784], [10.005, 1.439, 13.918], [7.072, 3.905, 16.5], [7.139, 9.449, 17.22], [5.295, 5.307, 16.33], [2.058, 7.656, 12.746], [1.72, 10.101, 14.037], [7.84, 0.12, 14.725], [2.295, 5.308, 13.99], [10.327, 0.156, 11.634], [3.774, 7.661, 18.961], [4.177, 2.365, 20.496], [7.802, 5.909, 17.054], [8.634, 6.281, 12.505], [9.104, 0.668, 18.897], [0.8, 2.286, 17.067], [5.446, 8.472, 11.907], [6.329, 7.475, 16.654]]}, "structure_after_r2SCAN": {"cell_angstrom": [10.5, 10.5, 30.0], "elements": "Si Si O O O O O Si O O Si O O O Si O O O Si O O Si Si O O O O Si O O O O Si O Si O Si O Si O O O O O Si O Si Si Si O O Si Si O O O O O O Si O O O O O Si O Si Si O Si O O O O Hf O Hf Hf Hf O O O O O O Hf Hf Hf O O O Hf Hf Hf O O O O O Hf O O O O Hf Hf O O Hf O Hf O O O Hf Hf O O O Hf Hf O O Hf O Hf Hf O Hf O Hf O O O O O O O O O O O O O U O O O Rb Rb Rb O O O O Rb O Rb Rb U", "tags": "00011101010000001100100100011011000111101101111110000000010110110001011022212212211211211212211211212222111122221212121212111122212211111111222211111111111111111", "positions_angstrom": [[7.484, 8.54, 6.364], [7.099, 0.85, 6.352], [1.597, 6.34, 6.021], [5.469, 0.932, 12.155], [4.099, 4.132, 9.766], [8.112, 9.02, 11.54], [4.735, 9.194, 9.03], [1.513, 7.765, 11.238], [6.748, 2.186, 5.486], [0.008, 8.229, 10.918], [2.865, 2.581, 6.489], [6.34, 3.605, 7.596], [8.898, 7.745, 6.41], [1.711, 3.65, 6.052], [1.023, 4.974, 6.663], [5.766, 0.5, 7.252], [3.048, 4.278, 17.947], [7.982, 1.329, 11.973], [5.43, 6.338, 6.127], [4.28, 2.982, 5.848], [6.376, 2.56, 10.285], [6.027, 9.98, 8.502], [9.657, 0.68, 8.182], [10.022, 2.805, 11.646], [5.428, 6.012, 7.742], [2.886, 7.628, 7.978], [1.308, 4.886, 8.265], [3.258, 1.904, 14.954], [9.933, 4.671, 9.912], [9.919, 5.189, 6.471], [6.646, 0.145, 9.822], [2.569, 3.293, 15.436], [6.574, 5.019, 8.379], [10.076, 2.051, 8.977], [5.82, 3.424, 6.055], [1.584, 3.245, 10.237], [6.708, 1.16, 11.056], [4.914, 3.581, 12.098], [2.909, 4.636, 16.376], [6.456, 7.503, 5.698], [3.581, 1.776, 10.664], [6.811, 3.913, 14.35], [7.07, 8.876, 7.912], [1.762, 5.724, 16.293], [5.474, 3.854, 10.58], [6.444, 5.038, 10.016], [9.586, 1.414, 12.428], [4.278, 2.042, 12.113], [9.452, 9.481, 10.856], [3.097, 2.569, 8.088], [2.08, 8.963, 5.892], [1.762, 10.338, 6.722], [2.645, 7.499, 6.374], [8.332, 1.097, 7.372], [2.472, 10.2, 8.166], [7.482, 9.965, 5.552], [10.321, 6.966, 8.422], [2.585, 8.689, 10.378], [4.007, 6.961, 5.684], [0.506, 5.782, 9.338], [4.797, 1.786, 15.533], [2.395, 1.121, 5.968], [9.415, 10.02, 9.272], [3.251, 1.963, 13.318], [0.201, 0.15, 7.052], [9.241, 6.435, 7.301], [7.943, 5.784, 7.992], [10.465, 3.12, 10.137], [3.154, 8.936, 8.9], [1.501, 6.276, 10.489], [3.023, 2.919, 9.632], [5.884, 4.93, 5.4], [4.482, 3.916, 22.031], [4.485, 7.417, 22.025], [7.01, 0.423, 22.226], [9.456, 7.457, 19.953], [7.007, 7.421, 22.222], [3.226, 0.416, 23.609], [4.13, 0.448, 19.935], [8.476, 3.919, 23.62], [1.756, 7.413, 22.216], [5.338, 7.159, 18.197], [3.054, 9.172, 20.323], [-0.765, 0.429, 22.027], [0.231, 4.23, 18.31], [0.398, 5.742, 20.383], [3.227, 3.914, 23.614], [7.017, 2.121, 18.772], [1.581, 9.097, 18.849], [4.516, 2.168, 23.988], [0.334, 0.039, 18.287], [-0.769, 3.917, 22.038], [8.476, 7.42, 23.609], [7.014, 5.685, 18.795], [-0.869, 3.88, 19.909], [2.076, 2.162, 24.043], [0.272, 7.48, 18.39], [0.325, 2.179, 20.391], [-0.733, 9.171, 23.972], [5.514, 0.575, 18.34], [0.644, 9.167, 22.504], [-0.766, 7.415, 22.027], [1.76, 0.42, 22.218], [2.077, 9.164, 24.03], [8.401, 5.699, 20.203], [-0.826, 0.49, 19.885], [4.119, 3.824, 19.834], [5.542, 3.68, 18.024], [7.326, 5.674, 24.042], [8.479, 0.42, 23.612], [4.486, 0.427, 22.029], [0.64, 2.167, 22.517], [3.932, 8.631, 15.747], [4.515, 9.168, 23.976], [6.066, 7.369, 14.374], [5.892, 5.669, 22.514], [4.388, -0.07, 16.651], [7.007, 3.92, 22.234], [7.996, 3.942, 18.444], [2.077, 5.669, 24.04], [4.095, 7.36, 19.944], [5.894, 9.171, 22.512], [3.042, 5.575, 20.101], [7.915, 7.494, 18.452], [7.0, 9.297, 18.758], [5.652, 2.246, 20.33], [3.224, 7.414, 23.604], [0.639, 5.664, 22.516], [7.328, 9.17, 24.04], [1.494, 5.74, 18.603], [-0.734, 5.671, 23.988], [5.892, 2.17, 22.519], [3.135, -0.178, 18.102], [8.393, 2.159, 20.17], [5.612, 9.104, 20.222], [0.381, 9.14, 20.448], [5.609, 5.609, 20.258], [7.304, 2.205, 16.557], [8.406, 9.238, 20.201], [2.656, 0.547, 15.499], [7.328, 2.169, 24.048], [4.515, 5.668, 23.981], [-0.732, 2.166, 23.991], [1.756, 3.916, 22.231], [9.807, 1.429, 13.967], [6.183, 3.707, 16.055], [6.204, 9.234, 16.688], [4.378, 5.138, 15.766], [1.973, 7.594, 12.724], [1.137, 8.534, 15.292], [7.567, 0.083, 14.611], [1.738, 4.757, 13.051], [10.276, 0.188, 11.617], [2.793, 7.464, 18.383], [3.141, 2.143, 19.881], [6.848, 5.774, 16.57], [7.93, 6.426, 12.339], [8.118, 0.427, 18.374], [-0.014, 2.142, 16.516], [4.513, 8.729, 12.451], [5.417, 7.273, 16.143]]}, "run_times": ["melt and quench of 2 cells with the learned potential PET-MAD, 64 runs (161 atoms): 2,244 to 7,553 s each on 4 vCPUs (AMD EPYC, Intel Xeon).", "r²SCAN relaxation, 122 runs (161 atoms): 326 to 2,683 s each on 16 vCPUs (AMD EPYC, Intel Xeon).", "HSE06 single point, 2 runs (161 atoms): 611 to 837 s each on 16 vCPUs (AMD EPYC)."]}